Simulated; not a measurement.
{"formula": "Mg4P6N12S", "space_group": "I-43m", "property": "point defect", "of": {"defect": "Al on Mg's site"}, "method": {"name": "HSE06 supercell at one k-point, with the atoms held where r²SCAN left them after a search in PBEsol, and corrected for its size", "program": "VASP 6.6.1, with our DFT code for the band gap and the permittivities, and pydefect 0.10.1 for the correction", "known_error": "Twenty donors' levels were 0.13 eV from measured ones on average, but the eight deeper than 0.1 eV were 0.3 off and the worst 1.2."}, "notes": ["This Al has its usual valence at a charge of +1, so at −3 the last electrons may be trapped on the host's atoms beside it. Only the nearest neighbours are listed, so longer bonds may be left out.", "The remaining notes are on the crystal's structure and ground state.", "The gap in r²SCAN is typically 20 to 30% too narrow, by our tests."], "caution": "Some of these results are doubtful; see the notes after them.", "values": {"host_band_gap_eV": 6.35, "stable_charges": [1, -1, -3], "transition_levels": [{"charges": "+1/-1", "above_valence_band_eV": 5.25, "below_conduction_band_eV": 1.1}, {"charges": "-1/-3", "above_valence_band_eV": 6.25, "below_conduction_band_eV": 0.1}]}, "structure": {"cell": {"a": 8.285}, "sites": [["Mg", "8c", 0.1713, 0.1713, 0.1713], ["P", "12d", 0.25, 0.5, 0], ["N", "24g", 0.1428, 0.1428, 0.4173], ["S", "2a", 0, 0, 0]], "relaxed_in": "r²SCAN", "starting_structure": "a measured one from the Crystallography Open Database"}, "ground_state": {"method": "r²SCAN", "program": "our DFT code", "energy_above_hull_meV_per_atom": 0, "magnetic_order": "none"}, "notes_on_the_results": {"notes": ["Charges from +1 to −3 were calculated, in a supercell of 92 atoms whose images lie 11.7 Å apart. There, at one mean-value k-point, away from Γ, VASP relaxed 22 defect structures with PBEsol, and then, with r²SCAN, the best at each charge that the defect held. A relaxation stops, often at its first step in the second functional, once it is predicted to gain under 4 meV more in the first or 8 meV in the second, and that gain is counted. One that runs out of steps may have up to 50 meV left. The size correction (after Kumagai and Oba) uses a static permittivity of 7.4.", "VASP then ran HSE06 on five of the defect's structures and on the perfect cell, with the atoms held. Those are the states that were stable in r²SCAN or might become so, and the hybrid hasn't tested any other charge. The valence-band top is the perfect cell's highest level, moved by r²SCAN's step from its k-point to the true top, and the gap of 6.4 eV is HSE06's by our DFT code.", "As the Fermi level rises through the gap, the defect's charge goes from +1 to −1, then −3. (+1/−1) lies 5.25 eV above the valence-band top and 1.10 eV below the conduction-band bottom. It takes more than one electron at once (negative U), and there the charge 0 lies 0.18 eV higher. (−1/−3) lies 6.25 eV above the valence-band top and 0.10 eV below the conduction-band bottom. It takes more than one electron at once (negative U), and there the charge −2 lies 0.19 eV higher.", "Counting from the valence-band top, the study from r²SCAN's energies, in the same gap, has (+1/−1) at 5.33 eV; (−1/−3) at 6.26 eV.", "At a charge of +1, it has 3 N at 1.92 Å and 1 S at 2.35 Å, where Mg had 3 N at 2.07 Å and 1 S at 2.46 Å. At a charge of −1, it has 3 N at 1.99 Å, where Mg had 3 N at 2.07 Å and 1 S at 2.46 Å (of which 1 S is now 4.20 Å away), and lies 1.6 Å off the site. At a charge of −3, it has 3 N at 1.94 to 2.17 Å, where Mg had 3 N at 2.07 Å and 1 S at 2.46 Å (of which 1 S is now 4.26 Å away), and lies 1.7 Å off the site.", "That near the conduction-band bottom, and at so high a charge, (−1/−3) may not lie in the gap at all, given the error of the correction for the cell's size.", "HSE06 often makes so wide a gap too narrow, by a few tenths of an eV or, in the widest, by over 2 eV, so levels may lie further from one edge or both than is given, and one just inside the true gap may be missed."]}, "run_times": {"this_property": ["Our DFT code, r²SCAN single point (23 atoms, 32 k-points): 11 s on 4 vCPUs (AMD EPYC).", "Our DFT code, HSE06 single point with band energies (23 atoms, 3×3×3 k-mesh, bands at 2 k-points): 33 s on 16 vCPUs (AMD EPYC).", "Our DFT code, r²SCAN single point with band energies (23 atoms, 4×4×4 k-mesh, bands at 4 k-points): 13 s on 4 vCPUs (AMD EPYC).", "Our DFT code, r²SCAN DFPT Γ-point phonons, permittivity and Born charges with their ground state (23 atoms, 32 k-points, further k-points of its own for the field's response): 92 s on 16 vCPUs (Intel Xeon).", "pydefect, finite-size charge corrections, 27 runs: 2 to 3 s each on 4 vCPUs, summing to 60 s.", "Its runs, timed or not, include those on the perfect crystal, and the semilocal search for the defect's structures."]}}